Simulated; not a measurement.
{"formula": "KTlCdGeTe4", "space_group": "I222", "property": "effective masses", "method": {"name": "r²SCAN+rVV10 without spin–orbit coupling or phonons, as the bare bands' conductivity masses, averaged over each edge's carriers at 300 K", "program": "The DFT code and BoltzTraP2 26.3.1", "known_error": "Without spin–orbit coupling, masses in compounds of Tl, Pb, Bi, Po or At can be far off, and in our tests on two lead chalcogenides were about four times the measured ones or more."}, "notes": ["A carrier's mass is the harmonic mean over directions.", "The distance to the next band is the least at one k-point, among the states within 0.1 eV of the edge.", "Spin–orbit coupling on its heavy atoms can change the masses markedly.", "Coordinates of k are in the reciprocal axes of the conventional cell.", "The remaining notes are on the crystal's structure and ground state.", "Without spin–orbit coupling, a narrow gap in r²SCAN+rVV10 of a compound of Sb, Te, Hg or Tl can be too wide as well as too narrow.", "With spin–orbit coupling a gap in r²SCAN+rVV10 is usually too narrow, so it needn't be nearer the real one than the gap without."], "structure": {"cell": {"a": 7.155, "b": 8.375, "c": 8.515}, "sites": [["K", "2a", 0, 0, 0], ["Tl", "2b", 0.5, 0, 0], ["Cd", "2d", 0, 0.5, 0], ["Ge", "2c", 0, 0, 0.5], ["Te", "8k", 0.2248, 0.1738, 0.3271]], "relaxed_in": "r²SCAN+rVV10", "starting_structure": "a calculated one from the Open Quantum Materials Database"}, "values": {"electron_mass_mₑ": 0.54, "electron_masses_by_direction_mₑ": {"along b": 0.39, "along a": 0.55, "along c": 0.83}, "electron_density_of_states_mass_mₑ": 0.86, "effective_density_of_conduction_states_at_300_K_per_cm3": 2e+19, "conduction_bottom_at": "near k = (0, 0.75, 0)", "distance_to_the_next_conduction_band_eV": 1.56, "hole_mass_mₑ": 0.82, "hole_masses_by_direction_mₑ": {"along b": 0.37, "along a": 1.6, "along c": 2.7}, "hole_density_of_states_mass_mₑ": 2.8, "effective_density_of_valence_states_at_300_K_per_cm3": 1.2e+20, "valence_top_at": "near k = (0, 0.27, 0.11)", "distance_to_the_next_valence_band_eV": 0.24}, "ground_state": {"method": "r²SCAN+rVV10", "program": "dft", "energy_above_hull_meV_per_atom": 0, "magnetic_order": "none"}, "run_times": {"this_property": ["r²SCAN+rVV10 single point with band energies, 2 runs (8 atoms, 32 k-points): 11 s (bands at 2 k-points) and 30 s (bands at 46 k-points) on 4 vCPUs (Intel Xeon).", "r²SCAN+rVV10 single point with band energies, 5 runs (8 atoms, 32 k-points): from 12 s (bands at 255 k-points) to 55 s (bands at 269 k-points) on 16 vCPUs, summing to 2.4 min.", "BoltzTraP2, band interpolation and Boltzmann transport (8 atoms, 4 bands, 781 irreducible k-points): 23 s on 4 vCPUs (Intel Xeon).", "Together these used 42 vCPU-minutes."]}}